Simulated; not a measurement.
{"formula": "SrSc2(SeO3)4", "space_group": "P-1", "property": "point defect", "of": {"defect": "Sc on Sr's site"}, "method": {"name": "HSE06 supercell at one k-point, with the atoms held where r²SCAN left them after a search in PBEsol, and corrected for its size", "program": "VASP 6.6.1, with our DFT code for the band gap and the permittivities, and pydefect 0.10.1 for the correction"}, "notes": ["Charges from +1 to −1 were calculated, in a supercell of 76 atoms whose images lie 10.6 Å apart. There, at one mean-value k-point, away from Γ, VASP relaxed eleven defect structures with PBEsol, and then, with r²SCAN, the best at each charge that the defect held. A relaxation stops, often at its first step in the second functional, once it is predicted to gain under 4 meV more in the first or 8 meV in the second, and that gain is counted. One that runs out of steps may have up to 50 meV left. The size correction (after Kumagai and Oba) uses a static permittivity of 9 to 46 by axis.", "Where Sc has a partly filled d or f shell, its levels are less sure, since its structures and spins come from semilocal functionals, and a hybrid too can misplace such a shell.", "Only the nearest neighbours are listed, so longer bonds may be left out.", "The remaining notes are on the crystal's structure and ground state.", "The gap in r²SCAN is typically 20 to 30% too narrow, by our tests."], "caution": "Some of these results are doubtful; see the notes after them.", "values": {"host_band_gap_eV": 5.63, "stable_charges": [1, -1], "transition_levels": [{"charges": "+1/-1", "above_valence_band_eV": 3.26, "below_conduction_band_eV": 2.37}]}, "structure": {"cell": {"a": 5.323, "b": 7.026, "c": 7.769, "alpha": 85.86, "beta": 89.14, "gamma": 84.6}, "sites": [["Sr", "1a", 0, 0, 0], ["Sc", "1b", 0, 0, 0.5], ["Sc", "1e", 0.5, 0.5, 0], ["Se", "2i", 0.0111, 0.5472, 0.7337], ["Se", "2i", 0.478, 0.1924, 0.6921], ["O", "2i", 0.023, 0.7098, 0.5642], ["O", "2i", 0.1489, 0.6528, 0.8983], ["O", "2i", 0.2365, 0.9385, 0.2835], ["O", "2i", 0.2837, 0.0168, 0.6795], ["O", "2i", 0.3016, 0.4285, 0.2198], ["O", "2i", 0.4161, 0.2388, 0.9029]], "relaxed_in": "r²SCAN", "starting_structure": "a guess, made by putting other elements into another crystal's structure, and relaxing or resizing it with learned potentials"}, "ground_state": {"method": "r²SCAN", "program": "our DFT code", "energy_above_hull_meV_per_atom": 2, "magnetic_order": "none"}, "notes_on_the_results": {"notes": ["VASP then ran HSE06 on three of the defect's structures and on the perfect cell, with the atoms held. Those are the states that were stable in r²SCAN or might become so, with any other spin that lay lowest in PBEsol but that neither of the two could hold, and the hybrid hasn't tested any other charge. The valence-band top is the perfect cell's highest level, moved by r²SCAN's step from its k-point to the true top, and the gap of 5.6 eV is HSE06's by our DFT code.", "As the Fermi level rises through the gap, the defect's charge goes from +1 to −1. (+1/−1) lies 3.26 eV above the valence-band top and 2.37 eV below the conduction-band bottom. It takes more than one electron at once (negative U), and there the charge 0 lies 0.40 eV higher.", "Counting from the valence-band top, the study from r²SCAN's energies, in the same gap, has (+1/−1) at 3.14 eV.", "At a charge of +1, it has 6 O at 2.11 to 2.32 Å, where Sr had 8 O at 2.54 to 2.96 Å (of which 2 O are now 3.74 to 3.85 Å away), and lies 0.7 Å off the site, and 2 O atoms have moved 0.6 to 0.7 Å towards the defect's site. At a charge of −1, it has 5 O at 1.83 to 2.39 Å, where Sr had 8 O at 2.54 to 2.96 Å (of which 3 O are now 3.55 to 4.26 Å away), and lies 1.2 Å off the site, and one O atom has moved 1.1 Å towards the defect's site.", "HSE06 often makes so wide a gap too narrow, by a few tenths of an eV or, in the widest, by over 2 eV, so levels may lie further from one edge or both than is given, and one just inside the true gap may be missed."], "on_the_method": {"known_error": "This sort of defect wasn't checked systematically, but donors' levels deeper than 0.1 eV were 0.3 eV from measured ones on average, and anion vacancies' 0.5 eV."}}, "run_times": {"this_property": ["Our DFT code, r²SCAN single point (19 atoms, 36 k-points): 10 s on 4 vCPUs (Intel Xeon).", "Our DFT code, HSE06 single point with band energies (19 atoms, 24 k-points, bands at 4 k-points): 1.9 min on 16 vCPUs (AMD EPYC).", "Our DFT code, r²SCAN single point with band energies (19 atoms, 64 k-points, bands at 4 k-points): 9 s on 16 vCPUs (AMD EPYC).", "Our DFT code, r²SCAN DFPT Γ-point phonons, permittivity and Born charges with their ground state (19 atoms, 36 k-points, further k-points of its own for the field's response): 46 s on 16 vCPUs (AMD EPYC).", "pydefect, finite-size charge corrections, 12 runs: 2 to 5 s each on 4 vCPUs (AMD EPYC), summing to 48 s.", "Its runs, timed or not, include those on the perfect crystal, and the semilocal search for the defect's structures."]}}